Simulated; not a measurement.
{"formula": "SrAg6In2", "space_group": "P4/mmm", "property": "optical response and colour of a metal", "method": {"name": "r²SCAN", "program": "dft", "known_error": "In our tests on 21 metals, its reflectance near 633 nm missed the measured one by 4 percentage points in the median, but by 19 to 28 in copper, TiN and AuAl₂, and in an earlier test by 38 in VN."}, "notes": ["The spectrum is that of independent particles, without local fields or spin–orbit coupling. The free electrons' damping isn't calculated, but taken as 0.1 eV. The transitions between bands are smeared by 0.1 eV, and their lifetimes, which would smooth peaks and dips, are left out.", "A reflectance is a flat surface's at normal incidence, and the colour is that of its mirror reflection in daylight. They and ε are means over polarisations. The film is free-standing and has that mean ε, and the sunlight is AM1.5G. The sphere is far smaller than the wavelength, and a value for a range is a mean over photon energy.", "r²SCAN puts the filled d bands of Ag too high, so any transitions from them begin too low, in a true metal by some tenths of an eV.", "The lowest plasmon is taken as the first energy at which ε₁ rises through zero with an ε₂ under 2, or under 5 if that zero is sharp. The strongest peak of energy loss can lie far higher."], "values": {"unscreened_plasma_energy_of_free_electrons_eV": 5.6, "least_unscreened_plasma_energy_over_polarisations_eV": 5.19, "polarisation_of_plasmon_and_onset": "across c", "lowest_plasmon_eV": 7.42, "interband_onset_eV": null, "reflectance_percent": {"450 nm": 71, "550 nm": 74, "633 nm": 76, "650 nm": 76}, "permittivity_at_633_nm": {"ε1": -15, "ε2": 11}, "interband_ε2": {"0.5 eV": 104, "0.75 eV": 69, "1 eV": 34, "1.25 eV": 17, "1.5 eV": 16, "2 eV": 10, "3 eV": 3.9, "5 eV": 3.8}, "plasmonic_quality_−ε1/ε2_at_633_nm": 1.4, "colour_CIELAB": {"L*": 89, "a*": 1, "b*": 3, "C*": 3}, "sunlight_absorbed_by_an_opaque_piece_percent": 24, "daylight_through_a_10_nm_film_percent": 37, "width_of_hyperbolic_range_eV": 0.0, "absorption_of_a_small_sphere_in_water_um2_per_um3": {"400 to 700 nm": 28, "700 to 1350 nm": 3.8}, "mean_interband_ε2_from_800_to_2500_nm": 44}, "structure": {"cell": {"a": 4.665, "c": 9.097}, "sites": [["Sr", "1a", 0, 0, 0], ["Ag", "1b", 0, 0, 0.5], ["Ag", "1d", 0.5, 0.5, 0.5], ["Ag", "4i", 0, 0.5, 0.3214], ["In", "2h", 0.5, 0.5, 0.1573]], "relaxed_in": "r²SCAN", "starting_structure": "a calculated one from the Alexandria database"}, "ground_state": {"method": "r²SCAN", "program": "dft", "energy_above_hull_meV_per_atom": 55, "magnetic_order": "none"}, "notes_on_the_results": {"notes": ["The free electrons' plasma energy is 5.60 eV (5.8 across c and 5.2 along c). The plasmon is given for light polarised across c, where the crystal conducts best. With the transitions between bands, the lowest plasmon lies at 7.42 eV, where that polarisation's ε₁ rises through zero and ε₂, with the free electrons' part, is 1.8. By axis, the lowest plasmons are: 7.42 eV across c and 7.59 eV along c.", "Up to 8 eV, the mean ε₂ of the transitions between bands has a local peak of 4.9 at 3.9 eV. For light polarised across c, the ε₂ of the transitions between bands is already over 1 at 0.3 eV, the lowest energy that is looked at, so no onset is given. A clear window, in which it stays under 1 just above the plasmon, is looked for only where the plasmon lies under 5 eV.", "At 633 nm, by axis, ε is −13 + 13i across c and −20 + 7.5i along c. Depending on the polarisation, it reflects 71% across c and 86% along c, a contrast of 15 points.", "Between 0.5 and 5 eV, a small sphere of it in water absorbs with its most prominent peak at 3.28 eV, where its cross-section for each volume is 100 μm² per μm³ and ε is −3.1 + 3.3i for the polarisation that absorbs most. The sphere's plasmon needs ε₁ near −3.5 and a small ε₂.", "From 7.43 eV to 7.59 eV, ε₁ is negative for one polarisation and positive for another. But to count as hyperbolic it has to be larger in size than ε₂ in both, and no such range is 0.05 eV wide. Within that stretch it comes nearest at 7.52 eV, where ε is 0.05 + 1.8i across c and −0.05 + 1.7i along c."]}, "run_times": {"this_property": ["r²SCAN single point with independent-particle optics (9 atoms, 294 k-points, 147-point k-mesh for the optics, 141 bands, k·p interpolation between the k-points): 86 s on 4 vCPUs (AMD EPYC)."]}}